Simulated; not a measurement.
{"formula": "In2GeF6", "space_group": "P-3m1", "property": "spin–orbit splittings at the band edges", "method": {"name": "r²SCAN with spin–orbit coupling", "program": "dft", "known_error": "In our tests on 11 semiconductors with no atom heavier than tellurium, r²SCAN's split-off energies were typically 5% under the measured ones (in Carrier and Wei, arXiv:cond-mat/0403409), while its gaps are usually too narrow, and its spin splittings have had only one test against measurement (Sakano et al., arXiv:1205.3005)."}, "notes": ["The bands, and so the gap, were made self-consistent with spin–orbit coupling, with no atom moved.", "The crystal has an inversion, which with time reversal keeps every level twofold, so no band's spins are split.", "Coordinates of k are in the reciprocal axes of the conventional cell.", "The remaining notes are on the crystal's structure and ground state.", "The gap of a halide in r²SCAN is typically 25 to 35% too narrow, by our tests."], "values": {"r²SCAN_gap_without_the_coupling_eV": 3.9, "r²SCAN_gap_with_the_coupling_eV": 3.88, "valence_top_at": "near k = (0.17, 0.25, 0.04)", "conduction_bottom_at": "K", "valence_spin_splitting_meV": 0, "valence_spin_splitting_coefficient_α_eV_Å": 0, "conduction_spin_splitting_meV": 0, "conduction_spin_splitting_coefficient_α_eV_Å": 0}, "structure": {"cell": {"a": 5.814, "c": 4.88}, "sites": [["In", "2d", "1/3", "2/3", 0.3021], ["Ge", "1a", 0, 0, 0], ["F", "6i", 0.1482, 0.8518, 0.7907]], "relaxed_in": "r²SCAN", "starting_structure": "a guess, made by putting other elements into another crystal's structure, and relaxing or resizing it with learned potentials"}, "ground_state": {"method": "r²SCAN", "program": "dft", "energy_above_hull_meV_per_atom": 163, "magnetic_order": "none"}, "notes_on_the_results": {"notes": ["Without the coupling, neither edge is a threefold level that lies clear of the other bands, so no split-off energy is given."]}, "run_times": {"this_property": ["r²SCAN+SOC single point with band energies (9 atoms, 80 k-points, with a search for the band edges over many further k-points): 6 s on 16 vCPUs (AMD EPYC)."]}}